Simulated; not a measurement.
{"formula": "Y3PO3", "space_group": "C2/m", "property": "barrier to an ion's migration", "of": {"ion": "Y", "charge": 3, "mechanism": "interstitial", "path": "the easiest"}, "method": {"name": "HSE06 in a supercell, on paths from nudged elastic bands in the learned potential PET-MAD", "program": "The DFT code, with UPET 0.3.1 and ASE 3.30 for the paths", "known_error": "In our tests on 21 barriers of charged defects in insulators, nearly all of them vacancies, HSE06 missed the measured one by 0.16 eV on average and was too low in 17, where r²SCAN missed by 0.13 eV; none of those had a charge of over 2, for which supercells err more."}, "notes": ["The barrier is the least energy, above the lowest form of one isolated interstitial, at which the hops that were found join into an endless path. The energy to make the interstitial, its binding to other defects, and zero-point motion are left out.", "The potential's own figures and the hops' lengths come from structures that the learned potential PET-MAD relaxed and DFT didn't. The potential was trained on r²SCAN, and has no notion of charge.", "HSE06 samples the supercell's whole zone with one special k-point.", "Within one search, any second potential only recalculates the energies, with no atom moved, and its figures aren't given here.", "The search follows a limited number of forms and hops, and can miss a lower path.", "Fixed settings of the search for hops, unless a run says otherwise: BFGS relaxes the defect's forms to 0.015 eV/Å or for 150 steps, whichever comes first. Each hop is first relaxed halfway along, in up to 5 of the roomiest ways past the atoms in between. Only hops that may bear on a barrier, and a few more, get a band, by one of those ways. Another way gets one only if its middle lies below that band's top, so a lower way can be missed. A band starts with 5 to 9 images between its ends, and has springs of 1 eV/Å² and the improved tangent. FIRE moves it to 0.3 eV/Å or for 25 steps, and then, with its top image climbing and looser limits for the others, to 0.04 eV/Å or for 80 steps. A band that passes a resting place is split there. A top image that hasn't settled is then moved on its own, by BFGS. A hop is given up if its ends relax to other places, if over 0.12 eV/Å is left on its top image, or if an atom jumps over 2.2 Å between images. In a larger cell BFGS relaxes each form and saddle to 0.01 eV/Å or for 110 steps, with a saddle kept from moving along its unstable mode, or along its band if none is found. It counts as lost there if its fastest atom's distance to one of its 4 nearest neighbours changes by over 0.3 Å. Any band still running 120 minutes into the search is stopped, and so is any relaxation at 180 minutes.", "Fixed settings of the denser bands in PET-MAD: up to 12 hops that still have no saddle, and may decide the easiest path or the barrier that was asked for, get such bands from two starts, and keep the lower. Those have 7 to 35 images between their ends, whatever number the run has set, and springs of 5 eV/Å². FIRE moves them whole for up to 250 steps, and only then do their top images climb, by BFGS. They are given up 220 minutes into the search, and in this potential the search's other two limits on time are 180 minutes longer than usual.", "Fixed settings of DFT's correction of a hop: it takes up to 10 quasi-Newton steps, which start from the potential's force constants and move no atom over 0.2 Å. They end once the next is predicted to change the energy by under 0.02 eV, or 0.06 after the last that is allowed, and that change is added. A saddle whose first forces reach 0.15 eV/Å (rms) is also tested by a step off it, if any step is left. HSE06 takes its own such steps after the semilocal functional's, from that one's geometry and force constants wherever it has settled the cell.", "The remaining notes are on the crystal's structure and ground state.", "The gap in r²SCAN is typically 20 to 30% too narrow, by our tests."], "caution": "Some of these results are doubtful; see the notes after them.", "structure": {"cell": {"a": 12.798, "b": 3.699, "c": 11.544, "beta": 118.67}, "sites": [["Y", "4i", 0.1129, 0, 0.4425], ["Y", "4i", 0.1256, 0, 0.8896], ["Y", "4i", 0.3299, 0, 0.785], ["P", "4i", 0.3815, 0, 0.316], ["O", "4i", 0.0675, 0, 0.201], ["O", "4i", 0.3104, 0, 0.5883], ["O", "4i", 0.3357, 0, 0.9853]], "relaxed_in": "r²SCAN", "starting_structure": "a guess, made by putting other elements into a known structure and scaling its cell"}, "values": {"barrier_eV": 0.87, "path_crosses_the_crystal": "along b", "hops_calculated_in_DFT": [{"between": "form A and form B", "length_Å": 1.85, "direction": "along b", "saddle_above_the_lowest_form_eV": 0.87}], "energy_above_the_lowest_form_eV": {"form A": 0.0, "form B": 0.81}, "neighbours_of_the_moving_ion": {"at_the_limiting_saddle": "4 O at 2.12 to 2.16 Å, 2 more O at 3.03 Å and 6 Y at 3.04 to 3.50 Å", "nearest_other_atom_there": "O at 3.63 Å", "nearest_O_there_had_they_not_moved": "2.15 to 2.36 Å"}, "by_the_learned_potential_alone": {"barrier_without_size_correction_eV": null, "energies_along_the_limiting_hop_without_size_correction_eV": [0.0, 0.26, 0.63, 0.78, 0.76, 0.67, 0.59], "limiting_hop_bows_by_Å": 0.0}}, "ground_state": {"method": "r²SCAN", "program": "dft", "energy_above_hull_meV_per_atom": 99, "magnetic_order": "none"}, "notes_on_the_results": {"notes": ["The supercell has 70 atoms and repeats every 11.2 Å, with the crystal's lattice held. The interstitial is made by adding Y³⁺, against a uniform background charge, so no polaron goes with it. A real interstitial may take a lower charge than that. The lattice is r²SCAN's, and HSE06's own could give another barrier. The potential has no notion of charge, so its own energies may be those of another charge.", "As the potential relaxes it in this supercell, without DFT, the interstitial can rest in several forms. Form A is at (0.00, 0.50, 0.00), with 6 O at 2.16 to 2.31 Å and 6 Y at 2.92 to 3.27 Å. Form B, which is 0.59 eV higher, is at (0.50, 0.50, 0.00), with 6 O at 2.18 to 2.42 Å and 6 Y at 2.95 to 3.23 Å.", "The barrier isn't corrected for the strain between the defect and its periodic copies, which is often worth 0.1 eV. The potential's correction, from a cell of 280 atoms (18.2 Å), wasn't applied, since its energies shift there against each other by up to 0.17 eV, which is more than strain would explain, so the cell's size may matter more than usual. With the larger cell's energies, the potential's own barrier would go from 0.78 to 0.95 eV. No elastic band was run there, and its forms and saddles were only relaxed again, so one of them may have turned into another.", "For comparison, r²SCAN by the DFT code puts the limiting saddle 0.83 eV above the same form of the interstitial, in the same supercell, where HSE06 has 0.87.", "On the interstitial as r²SCAN had relaxed it, HSE06 found forces of 0.09 eV/Å (rms), for which the change from relaxing, under 0.02 eV, was only estimated. On the saddle as r²SCAN had relaxed it, HSE06 found forces of 0.11 eV/Å (rms), and took 1 step, which moved atoms by up to 0.07 Å.", "Of 12 candidate hops, the potential has a finished band for 9. With no correction for the cell's size, it has the limiting hop's top at 0.78 eV. The lowest hops that this calculation left to the potential are one from form A to form A, in which 2 atoms move together, by 4.32 and 3.10 Å, with its top at 3.39 eV; one from form A to form B, in which 2 atoms move together, by 4.32 and 2.48 Å, at 3.39 eV; one from form A to form A, in which 2 atoms move together, by 5.69 and 3.09 Å, at 3.41 eV. Those with no finished band include one from form A to form B, in which 2 atoms move, by 5.83 and 2.39 Å, whose roughly relaxed middle lies at 0.94 eV.", "The potential's own barrier has no value, since the interstitial's forms shift against each other by 0.15 eV between supercells of 70 and 280 atoms. Taken as they stand, its energies give 0.78 eV in this supercell."]}, "run_times": {"this_property": ["HSE06 single point, 5 runs: from 5 s (14 atoms, 30 k-points) to 65 s (71 atoms, 1 k-point, charged cell) on 16 vCPUs, summing to 2.4 min.", "r²SCAN single point, 9 runs: from 6 s (14 atoms, 30 k-points) to 42 s (71 atoms, 1 k-point, charged cell) on 4 vCPUs (Intel Xeon), summing to 4.2 min.", "The learned potential PET-MAD, relaxations and nudged elastic bands for an interstitial's hops, then single points of the smaller cell in PET-OMat (71 atoms, at least 9 paths, minima and saddles relaxed again with 281 atoms): 3.8 h on 16 vCPUs (AMD EPYC).", "The learned potential PET-MAD, finite-difference Hessian to precondition DFT's steps, 3 runs (71 atoms): 49 to 73 s each on 4 vCPUs (AMD EPYC), summing to 2.9 min.", "Together these used 62 vCPU-hours."]}}